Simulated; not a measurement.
{"material": "ZrAg on 6H-SiC(000-1)", "family": "contacts to silicon carbide", "design": {"semiconductor": "6H-SiC", "face": "(000-1)", "contact": "ZrAg"}, "name": "ZrAg on 6H-SiC(000-1)", "semiconductor": "6H-SiC", "semiconductor_face": "(000-1)", "contact": "ZrAg", "contact_structure": "relaxed from COD 1509569", "contact_space_group": "P4/nmm", "spin": "none, so any magnetic order is left out", "terminating_element": null, "segregated_element": null, "method": "Periodic cells of alternating semiconductor and contact, each with two interfaces and its own orientation of the contact, which takes the strain. The learned potential PET-MAD chose each cell's endings and arrangement. Our DFT code then relaxed all but the semiconductor's middle in r²SCAN (PAW, 480 eV). A barrier joins r²SCAN's Fermi level to the bulk's HSE06 band edges through the electrostatic potential in that middle, with spin–orbit coupling in the valence edge. It is the named face's, and the interface energy is the mean of that face's and the opposite one's. The interface energy is against the bulk semiconductor and the strained contact, whose strain energy is the learned potential's, at the chemical potentials given, which are in the middle of any range that is left free, and against the pure element for any added atoms. That with no reservoir has each cell at the potentials that favour it least, of those that the two crystals allow. A relaxation has settled once its forces are under 0.12 eV/Å and the next step promises under 0.03 eV, or once they are under 0.35 eV/Å and two steps have gained under 0.03 eV.", "check_against_measurements": {"summary": "This method failed its comparison with measurements on such contacts. Against 8 published barriers of cleanly laid or reacted contacts on bare 6H-SiC, it was 0.39 eV off (root mean square), and 0.18 eV too high on average. Seven more, on oxygen-covered 3C-SiC, were 0.71 eV too low. Over all 15, the difference between two contacts was 0.51 eV off, which is worse than the 0.41 eV of predicting none, and had the right sign in only 12 of 23 pairs that differ by 0.2 eV or more. Most compounds, and interface energies, are unchecked. The calculated gaps are 0.11 to 0.14 eV under the measured ones in Hara's thesis (Kyoto University). So these values are this method's, and aren't known to be a real contact's.", "properties": {}}, "notes": ["on this polar face the barrier is rough, as the potential's slope in the semiconductor's middle is followed in a straight line to the face", "every interface is clean and at 0 K; the search lets the outer 3 to 4 Å of each crystal mix, which for a reactive metal can take up most or all of the contact, as that may be only 11 Å thick", "the search is short and can miss the lowest arrangement, and the barriers have no image lowering or band bending", "the k-mesh is shifted to leave out the zone's centre, so states at a band's very edge aren't sampled; a negative barrier means that the Fermi level lies in the band, and its size is rough", "VASP supplied the band edges' small steps from the k-mesh to the true extrema, and the spin–orbit shift", "the search could add or remove outer atoms, so the element that meets the contact needn't be the one that usually ends this face"], "caution": "Some of these results are doubtful; see the notes after them.", "electron_barrier_eV": 1.66, "hole_barrier_eV": 1.24, "hse06_band_gap_eV": 2.91, "interface_energy_J_per_m2": 1.63, "interface_energy_with_no_reservoir_J_per_m2": 2.05, "values_are": "means over the cells", "cells_without_a_result": 0, "barrier_standard_error_eV": 0.27, "barrier_standard_error_is": "from the 0.27 eV by which such a contact's cells usually scatter", "chemical_potentials_against_the_elements_eV": {"Si": -0.36, "C": -0.36, "Zr": -0.13, "Ag": -0.13}, "cells": [{"contact_face": "(100)", "contact_strains_percent": [2.2, -7.0], "area_angstrom2": 65.6, "formula": "C64Ag24Si73Zr26", "electron_barrier_eV": 1.66, "hole_barrier_eV": 1.24, "interface_energy_J_per_m2": 1.63, "rough_electron_barrier_at_the_opposite_face_eV": 1.16, "k_mesh": [4, 4, 1], "largest_force_eV_per_angstrom": 0.082, "relaxation_settled": true, "thickest_mixed_layer_angstrom": 2.2, "contact_atoms": 50, "contact_atoms_over_3.6_angstrom_from_the_semiconductors": 28, "structure_from_the_learned_potential": {"lattice_angstrom": [[6.153, 0.0, 0.0], [0.0, 10.658, 0.0], [1.027, 3.239, 38.135]], "species": ["Zr", "Zr", "Zr", "Ag", "Ag", "Ag", "Zr", "Ag", "Ag", "Si", "Ag", "Zr", "Zr", "Si", "Si", "Si", "Si", "Si", "Si", "Si", "Si", "Si", "C", "C", "C", "C", "C", "C", "C", "C", "Si", "Si", "Si", "Si", "Si", "Si", "Si", "Si", "C", "C", "C", "C", "C", "C", "C", "C", "Si", "Si", "Si", "Si", "Si", "Si", "Si", "Si", "C", "C", "C", "C", "C", "C", "C", "C", "Si", "Si", "Si", "Si", "Si", "Si", "Si", "Si", "C", "C", "C", "C", "C", "C", "C", "C", "Si", "Si", "Si", "Si", "Si", "Si", "Si", "Si", "C", "C", "C", "C", "C", "C", "C", "C", "Si", "Si", "Si", "Si", "Si", "Si", "Si", "Si", "C", "C", "C", "C", "C", "C", "C", "C", "Si", "Si", "Si", "Si", "Si", "Si", "Si", "Si", "C", "C", "C", "C", "C", "C", "C", "C", "Si", "Si", "Si", "Si", "Si", "Si", "Si", "Si", "C", "C", "C", "C", "C", "C", "C", "C", "Zr", "Si", "Si", "Si", "Si", "Zr", "Zr", "Si", "Si", "Si", "Zr", "Ag", "Ag", "Ag", "Ag", "Zr", "Ag", "Zr", "Zr", "Ag", "Zr", "Zr", "Zr", "Zr", "Ag", "Ag", "Ag", "Zr", "Zr", "Zr", "Ag", "Ag", "Ag", "Zr", "Zr", "Zr", "Ag", "Ag", "Ag", "Zr", "Zr", "Zr", "Ag", "Ag", "Ag"], "cartesian_positions_angstrom": [[2.893, 1.342, -15.058], [2.845, 5.032, -15.062], [2.975, 8.581, -15.01], [6.109, 1.258, -14.955], [6.105, 5.053, -14.831], [5.985, 8.716, -14.756], [4.407, 3.253, -13.089], [1.504, 10.069, -12.915], [1.262, 7.119, -12.936], [1.795, 4.64, -12.672], [1.332, 2.14, -12.724], [4.721, 0.462, -12.568], [4.493, 6.26, -12.614], [3.595, 8.716, -12.384], [3.093, 1.805, -10.48], [0.041, 7.121, -10.474], [0.018, 1.817, -10.447], [4.619, 4.429, -10.43], [1.511, 9.794, -10.381], [1.557, 4.46, -10.353], [3.054, 7.156, -10.347], [4.576, 9.683, -10.28], [4.626, 0.862, -9.852], [4.623, 6.236, -9.851], [1.554, 0.92, -9.781], [3.092, 3.552, -9.758], [0.008, 3.575, -9.758], [6.155, 8.861, -9.747], [1.537, 6.236, -9.738], [3.015, 8.893, -9.653], [4.616, 6.223, -7.906], [4.62, 0.882, -7.908], [1.546, 0.903, -7.884], [3.083, 3.547, -7.876], [0.002, 3.555, -7.874], [0.004, 8.873, -7.856], [1.536, 6.225, -7.854], [3.054, 8.884, -7.801], [0.005, 0.003, -7.27], [4.621, 2.652, -7.269], [3.085, 5.33, -7.265], [6.145, 5.333, -7.263], [4.612, 7.988, -7.247], [1.54, 2.672, -7.252], [3.082, 0.016, -7.248], [1.524, 7.99, -7.212], [6.15, 5.33, -5.357], [1.533, 7.991, -5.329], [0.002, 0.004, -5.36], [1.54, 2.667, -5.354], [3.082, 5.329, -5.358], [4.616, 7.989, -5.346], [3.08, 10.668, -5.349], [4.619, 2.66, -5.36], [4.615, 6.216, -4.72], [6.15, 8.886, -4.719], [4.619, 0.888, -4.721], [6.153, 3.554, -4.727], [1.539, 6.211, -4.721], [3.077, 8.885, -4.722], [1.538, 0.89, -4.723], [3.081, 3.552, -4.728], [4.615, 6.217, -2.831], [6.153, 8.882, -2.831], [4.615, 0.888, -2.831], [6.153, 3.553, -2.831], [1.538, 6.217, -2.831], [3.077, 8.882, -2.831], [1.538, 0.888, -2.831], [3.077, 3.553, -2.831], [3.077, 7.105, -2.204], [4.615, 9.77, -2.204], [3.077, 1.776, -2.204], [4.615, 4.441, -2.204], [6.153, 7.105, -2.204], [1.538, 9.77, -2.204], [6.153, 1.776, -2.204], [1.538, 4.441, -2.204], [3.077, 7.105, -0.317], [4.615, 9.77, -0.317], [3.077, 1.776, -0.317], [4.615, 4.441, -0.317], [6.153, 7.105, -0.317], [1.538, 9.77, -0.317], [6.153, 1.776, -0.317], [1.538, 4.441, -0.317], [6.153, 5.329, 0.307], [1.538, 7.993, 0.307], [0.0, 0.0, 0.307], [1.538, 2.664, 0.307], [3.077, 5.329, 0.307], [4.615, 7.993, 0.307], [3.077, 10.658, 0.307], [4.615, 2.664, 0.307], [6.153, 5.329, 2.2], [1.538, 7.993, 2.2], [0.0, 0.0, 2.2], [1.538, 2.664, 2.2], [3.077, 5.329, 2.2], [4.615, 7.993, 2.2], [3.077, 10.658, 2.2], [4.615, 2.664, 2.2], [3.077, 7.105, 2.831], [4.615, 9.77, 2.831], [3.077, 1.776, 2.831], [4.615, 4.441, 2.831], [6.153, 7.105, 2.831], [1.538, 9.77, 2.831], [6.153, 1.776, 2.831], [1.538, 4.441, 2.831], [3.077, 7.091, 4.725], [4.63, 9.766, 4.714], [3.074, 1.78, 4.727], [4.612, 4.448, 4.72], [6.153, 7.106, 4.746], [1.519, 9.765, 4.714], [6.152, 1.771, 4.71], [1.546, 4.448, 4.718], [4.613, 6.209, 5.378], [6.15, 8.878, 5.384], [4.614, 0.885, 5.34], [6.158, 3.555, 5.308], [1.541, 6.21, 5.376], [3.075, 8.884, 5.285], [1.533, 0.884, 5.339], [3.078, 3.565, 5.364], [3.07, 8.907, 7.136], [0.01, 3.549, 7.168], [4.63, 0.876, 7.232], [1.507, 0.869, 7.23], [3.084, 3.586, 7.27], [1.546, 6.22, 7.298], [4.604, 6.218, 7.304], [6.146, 8.858, 7.343], [4.64, 2.664, 7.801], [1.538, 2.653, 7.804], [3.073, 0.01, 7.816], [1.572, 7.997, 7.87], [6.141, 0.0, 7.891], [4.564, 7.996, 7.87], [0.002, 5.305, 7.871], [3.073, 5.353, 8.001], [3.067, 7.743, 9.567], [4.9, 2.671, 9.685], [6.155, 4.879, 9.711], [1.386, 2.579, 9.702], [2.845, 10.607, 9.722], [6.074, 0.19, 10.117], [3.069, 4.704, 10.296], [1.176, 6.373, 11.304], [4.949, 6.449, 11.261], [4.148, 9.448, 11.516], [3.367, 1.7, 11.66], [0.902, 8.831, 11.846], [0.449, 2.177, 12.128], [1.611, 4.617, 13.038], [4.478, 4.426, 12.833], [3.132, 7.332, 13.023], [2.425, 10.23, 13.781], [5.471, 10.203, 13.833], [5.978, 6.756, 13.943], [2.611, 2.514, 14.329], [5.803, 2.737, 14.629], [3.924, 0.911, 16.147], [3.914, 4.926, 15.78], [3.987, 8.245, 15.898], [1.05, 0.813, 16.052], [1.06, 4.921, 15.839], [1.094, 8.468, 15.739], [5.68, 2.966, 17.708], [5.763, 6.535, 17.727], [5.744, 9.886, 17.857], [2.45, 3.0, 17.541], [2.472, 6.59, 17.724], [2.466, 9.809, 17.886], [3.922, 1.129, 19.507], [3.9, 4.705, 19.495], [3.954, 8.195, 19.68], [1.054, 1.163, 19.43], [1.039, 4.717, 19.488], [1.047, 8.174, 19.715], [5.722, 2.891, 21.238], [5.731, 6.395, 21.427], [5.755, 10.07, 21.379], [2.441, 2.85, 21.309], [2.434, 6.371, 21.417], [2.429, 10.134, 21.396]]}, "structure_relaxed_in_r2scan": {"lattice_angstrom": [[6.153, 0.0, 0.0], [0.0, 10.658, 0.0], [1.166, 3.171, 38.132]], "species": ["Zr", "Zr", "Zr", "Ag", "Ag", "Ag", "Zr", "Ag", "Ag", "Si", "Ag", "Zr", "Zr", "Si", "Si", "Si", "Si", "Si", "Si", "Si", "Si", "Si", "C", "C", "C", "C", "C", "C", "C", "C", "Si", "Si", "Si", "Si", "Si", "Si", "Si", "Si", "C", "C", "C", "C", "C", "C", "C", "C", "Si", "Si", "Si", "Si", "Si", "Si", "Si", "Si", "C", "C", "C", "C", "C", "C", "C", "C", "Si", "Si", "Si", "Si", "Si", "Si", "Si", "Si", "C", "C", "C", "C", "C", "C", "C", "C", "Si", "Si", "Si", "Si", "Si", "Si", "Si", "Si", "C", "C", "C", "C", "C", "C", "C", "C", "Si", "Si", "Si", "Si", "Si", "Si", "Si", "Si", "C", "C", "C", "C", "C", "C", "C", "C", "Si", "Si", "Si", "Si", "Si", "Si", "Si", "Si", "C", "C", "C", "C", "C", "C", "C", "C", "Si", "Si", "Si", "Si", "Si", "Si", "Si", "Si", "C", "C", "C", "C", "C", "C", "C", "C", "Zr", "Si", "Si", "Si", "Si", "Zr", "Zr", "Si", "Si", "Si", "Zr", "Ag", "Ag", "Ag", "Ag", "Zr", "Ag", "Zr", "Zr", "Ag", "Zr", "Zr", "Zr", "Zr", "Ag", "Ag", "Ag", "Zr", "Zr", "Zr", "Ag", "Ag", "Ag", "Zr", "Zr", "Zr", "Ag", "Ag", "Ag", "Zr", "Zr", "Zr", "Ag", "Ag", "Ag"], "cartesian_positions_angstrom": [[2.8, 1.416, -15.074], [2.792, 5.238, -15.081], [2.946, 8.716, -14.978], [6.035, 1.312, -14.979], [6.043, 5.332, -14.874], [5.967, 8.761, -14.659], [4.426, 3.367, -13.194], [1.638, 10.172, -12.883], [1.33, 7.182, -12.847], [1.93, 4.733, -12.624], [1.29, 2.299, -12.759], [4.716, 0.699, -12.52], [4.507, 6.282, -12.526], [4.108, 8.834, -12.598], [3.092, 1.824, -10.464], [0.056, 7.126, -10.441], [0.051, 1.818, -10.438], [4.601, 4.392, -10.432], [1.494, 9.803, -10.412], [1.556, 4.466, -10.328], [3.024, 7.123, -10.389], [4.592, 9.667, -10.325], [4.634, 0.857, -9.865], [4.618, 6.221, -9.856], [1.567, 0.916, -9.767], [3.079, 3.553, -9.715], [0.008, 3.568, -9.75], [6.153, 8.867, -9.734], [1.535, 6.221, -9.693], [3.016, 8.882, -9.724], [4.615, 6.221, -7.911], [4.628, 0.879, -7.912], [1.551, 0.901, -7.881], [3.08, 3.546, -7.852], [0.004, 3.557, -7.867], [0.002, 8.877, -7.858], [1.534, 6.222, -7.836], [3.054, 8.88, -7.849], [0.007, 0.003, -7.261], [4.623, 2.648, -7.262], [3.087, 5.331, -7.252], [6.141, 5.331, -7.248], [4.607, 7.989, -7.258], [1.538, 2.666, -7.235], [3.088, 0.006, -7.26], [1.529, 7.994, -7.218], [6.147, 5.33, -5.352], [1.536, 7.993, -5.338], [0.002, 0.001, -5.356], [1.54, 2.666, -5.348], [3.084, 5.33, -5.356], [4.611, 7.986, -5.355], [3.082, 10.661, -5.357], [4.618, 2.657, -5.357], [4.615, 6.218, -4.716], [6.149, 8.882, -4.723], [4.618, 0.888, -4.722], [6.153, 3.554, -4.723], [1.539, 6.214, -4.721], [3.078, 8.885, -4.722], [1.541, 0.889, -4.724], [3.082, 3.555, -4.724], [4.615, 6.217, -2.831], [6.153, 8.882, -2.831], [4.615, 0.888, -2.831], [6.153, 3.553, -2.831], [1.538, 6.217, -2.831], [3.077, 8.882, -2.831], [1.538, 0.888, -2.831], [3.077, 3.553, -2.831], [3.077, 7.105, -2.204], [4.615, 9.77, -2.204], [3.077, 1.776, -2.204], [4.615, 4.441, -2.204], [6.153, 7.105, -2.204], [1.538, 9.77, -2.204], [6.153, 1.776, -2.204], [1.538, 4.441, -2.204], [3.077, 7.105, -0.317], [4.615, 9.77, -0.317], [3.077, 1.776, -0.317], [4.615, 4.441, -0.317], [6.153, 7.105, -0.317], [1.538, 9.77, -0.317], [6.153, 1.776, -0.317], [1.538, 4.441, -0.317], [6.153, 5.329, 0.307], [1.538, 7.993, 0.307], [0.0, 0.0, 0.307], [1.538, 2.664, 0.307], [3.077, 5.329, 0.307], [4.615, 7.993, 0.307], [3.077, 10.658, 0.307], [4.615, 2.664, 0.307], [6.153, 5.329, 2.2], [1.538, 7.993, 2.2], [0.0, 0.0, 2.2], [1.538, 2.664, 2.2], [3.077, 5.329, 2.2], [4.615, 7.993, 2.2], [3.077, 10.658, 2.2], [4.615, 2.664, 2.2], [3.077, 7.105, 2.831], [4.615, 9.77, 2.831], [3.077, 1.776, 2.831], [4.615, 4.441, 2.831], [6.153, 7.105, 2.831], [1.538, 9.77, 2.831], [6.153, 1.776, 2.831], [1.538, 4.441, 2.831], [3.079, 7.092, 4.721], [4.632, 9.767, 4.716], [3.075, 1.774, 4.729], [4.617, 4.443, 4.723], [6.156, 7.109, 4.739], [1.52, 9.769, 4.715], [6.151, 1.769, 4.716], [1.547, 4.446, 4.72], [4.618, 6.207, 5.363], [6.154, 8.879, 5.375], [4.611, 0.885, 5.348], [6.162, 3.547, 5.322], [1.541, 6.208, 5.362], [3.076, 8.886, 5.28], [1.533, 0.886, 5.344], [3.08, 3.555, 5.365], [3.067, 8.911, 7.124], [0.016, 3.542, 7.187], [4.62, 0.876, 7.247], [1.498, 0.868, 7.242], [3.089, 3.569, 7.267], [1.55, 6.229, 7.278], [4.614, 6.225, 7.278], [6.156, 8.872, 7.327], [4.639, 2.665, 7.845], [1.548, 2.647, 7.857], [3.054, -0.001, 7.829], [1.573, 7.999, 7.843], [6.134, 0.005, 7.897], [4.582, 8.006, 7.847], [0.008, 5.303, 7.86], [3.084, 5.351, 7.951], [3.103, 7.788, 9.54], [4.962, 2.673, 9.731], [6.154, 4.886, 9.695], [1.349, 2.504, 9.774], [2.898, 10.561, 9.755], [5.81, 0.05, 10.132], [3.044, 4.716, 10.168], [1.13, 6.484, 11.194], [4.89, 6.415, 11.17], [4.351, 9.025, 11.733], [3.509, 1.614, 11.759], [1.456, 9.152, 11.692], [0.73, 1.566, 12.305], [1.382, 4.468, 12.756], [4.398, 4.426, 12.799], [3.034, 7.031, 13.105], [2.517, 10.213, 14.021], [5.562, 10.155, 13.894], [5.967, 6.979, 13.665], [2.596, 2.744, 14.4], [5.784, 2.76, 14.503], [4.003, 1.055, 16.144], [4.005, 5.019, 15.765], [4.045, 8.243, 15.907], [1.094, 0.972, 16.092], [1.063, 5.122, 15.612], [1.121, 8.317, 15.766], [5.771, 3.107, 17.663], [5.81, 6.538, 17.773], [5.805, 9.919, 17.791], [2.519, 3.187, 17.511], [2.551, 6.566, 17.753], [2.542, 9.846, 17.829], [3.989, 1.205, 19.384], [3.987, 4.723, 19.556], [4.006, 8.256, 19.668], [1.096, 1.233, 19.323], [1.099, 4.768, 19.579], [1.089, 8.214, 19.682], [5.805, 2.879, 21.23], [5.781, 6.468, 21.464], [5.815, 10.171, 21.279], [2.519, 2.796, 21.313], [2.521, 6.465, 21.437], [2.522, 10.263, 21.335]]}}], "notes_on_the_results": {"notes": ["in its cell the two crystals have mixed, so the interface isn't abrupt: the barrier there is that of the mixed layer found, and not of the contact's own crystal and face, and the interface energy includes the heat of that reaction, as far as this thin cell and short search let it go", "the search could add or remove atoms at the chemical potentials given, as if from a reservoir, and the interface energy includes what that gained; had the two crystals been their only source, with pure elements left over, the same cells would give 2.05 J/m², or less if those elements reacted in turn"]}, "run_times": ["structure search with the learned potential PET-MAD (187 atoms): 952 s on 16 vCPUs (AMD EPYC).", "r²SCAN relaxation in our DFT code (187 atoms): 774 s on 16 vCPUs (Intel Xeon).", "r²SCAN single point in our DFT code (187 atoms): 1,268 s on 16 vCPUs (Intel Xeon)."]}